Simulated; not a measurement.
{"material": "amorphous SiO₂/largely crystalline HfO₂ with an oxide layer of 75% Pa and 25% Nb", "family": "dipole layers between amorphous silica and largely crystalline hafnia", "design": {"dopant": "Nb", "codopant": "Pa", "share": 75}, "added_cations_1e14_per_cm2": {"Nb": 1.81, "Pa": 5.44}, "method": "Learned potentials made this structure. NEP89 quenched the two films, and PET-MAD relaxed them, and then, with every mass set to 25 u, melted the middle of the stack at 5000 K, held it at 3200 K for 4.5 ps, cooled it to 1400 K in 9 ps and then to 100 K, and relaxed it. r²SCAN at 500 eV (PAW, Γ point, dipole correction) then relaxed it for up to 12 steps, towards 0.12 eV/Å. Atoms tagged 0 stayed where the potentials put them, and those tagged 2 moved as one body. The undoped stacks' and crystalline oxides' values were calculated beforehand in the DFT code, with the same PAW files. A threshold shift is the vacuum step of a blank, which is the same stack with a layer of HfO₂, less this stack's.", "check_against_measurements": "This method missed its check: for six elements, differences between mean shifts were 0.32 V off, where 0.25 was allowed and predicting no change gives 0.44. That supports a large change's direction, and not its size. The other quantities are unchecked. No measured shift was compared for Nb. No measured shift was compared for Pa.", "limits": "There is no silicon channel, gate metal or fixed charge, and the layer was put at the interface by hand. The potentials have no explicit long-range electrostatics. PET-MAD's energies favour large dipoles more than r²SCAN's do, so it probably exaggerates differences between layers. The slab's free faces can set its gap. The melt's height is fixed by an assumed volume for each oxide, which the added thickness mostly repeats.", "note": "This is one small glass. Its step scatters from glass to glass by 0.6 to 1.2 V, depending on the layer, so only the mean of many is a prediction. A state's shares are as the DFT code divides it among the atoms, and another division would give other shares.", "zero_of_the_shifts": "The blank only adds HfO₂ to HfO₂, which should shift nothing, yet its vacuum step lies 0.26 ± 0.05 V from that of the stack with no layer, for an unknown cause. So the zero of these shifts is unsure by about that much, and those from the blank were mostly more negative than the measured ones. This layer's mean shift is negative from the blank and positive from the stack with no layer, so the calculation doesn't show which way it moves a threshold.", "threshold_shift_of_all_cells_V": {"mean": -0.155, "standard_error": 0.06, "cells": 128, "mean_from_the_stack_with_no_layer": 0.11}, "r2SCAN": {"vacuum_step_hafnia_less_silica_eV": -1.616, "slab_gap_eV": 2.733, "highest_filled_state_shares": {"O": 0.95, "Si": 0.05, "Hf": 0.0, "Pa": 0.0, "Nb": 0.0}, "lowest_empty_state_shares": {"O": 0.11, "Si": 0.0, "Hf": 0.01, "Pa": 0.89, "Nb": 0.0}, "threshold_shift_V": 0.027, "largest_force_left_eV_per_angstrom": 0.218, "dopants": {"Nb": {"effective_coordination_number": 4.98, "oxygen_bond_angstrom": 1.95, "share_of_its_oxygens_on_Si": 0.27, "share_of_its_oxygens_on_Hf": 0.55}, "Pa": {"effective_coordination_number": 5.34, "oxygen_bond_angstrom": 2.174, "share_of_its_oxygens_on_Si": 0.29, "share_of_its_oxygens_on_Hf": 0.55}}, "Si_O_Si_bridges": 41, "oxygens_on_one_Si": 13, "O_O_bonds": 0}, "structure_from_the_learned_potentials": {"cell_angstrom": [10.5, 10.5, 30.0], "elements": "O Si O O Si O O O O O O O Si Si O O Si Si O O Si O O O O O O Si Si O Si Si O Si Si Si O Si O O O Si Si O O O O O Si Si O O Si Si O O O O O O Si O O O O Si O O O O Si O O O O Hf O O Hf O O O O O O O Hf O O O O O O Hf O O O O Hf O O O Hf Hf O O Hf Hf O O O O O O O O Hf O Hf O Hf Hf O Hf O Hf O Hf O Hf Hf O Hf O O Hf O Hf Hf O O Hf O Hf O O O O Pa O O O O O O O O O O O Pa O Pa O O Pa O Nb Pa O Nb Pa", "tags": "1110101000100111000001001001111110110001010111110001001000010100101100101222221122111122212121221122121111222111111212221222212121112121222112111111111111111111111111111111", "positions_angstrom": [[2.205, 2.832, 9.857], [9.836, 6.595, 13.607], [10.238, 1.969, 10.736], [10.174, 3.996, 5.328], [4.986, 1.681, 13.179], [6.128, 1.006, 5.806], [7.755, 1.348, 10.039], [4.032, 7.667, 8.429], [0.287, 7.834, 7.644], [8.171, 8.088, 7.993], [4.775, 8.603, 12.905], [9.475, 1.37, 5.719], [5.433, 10.312, 6.7], [3.746, 3.345, 9.468], [2.197, 7.916, 13.154], [8.614, 0.895, 12.427], [9.619, 8.668, 8.394], [2.504, 10.096, 6.962], [2.319, 4.42, 5.706], [2.261, 8.677, 6.16], [0.765, 8.012, 6.099], [7.404, 7.011, 10.191], [1.303, 0.606, 6.589], [10.314, 9.224, 5.488], [9.677, 8.423, 9.982], [5.412, 8.695, 6.382], [7.575, 3.194, 5.63], [1.582, 4.411, 13.49], [4.401, 9.776, 11.844], [4.091, 4.507, 10.621], [8.68, 7.645, 11.031], [8.699, 1.999, 11.265], [10.406, 4.3, 9.865], [4.936, 7.294, 7.125], [4.252, 4.445, 12.234], [0.817, 3.191, 10.625], [6.409, 2.52, 7.932], [6.594, 1.3, 8.993], [6.242, 6.45, 7.572], [4.835, 2.117, 9.602], [8.523, 5.543, 8.552], [1.725, 8.981, 11.991], [10.264, 0.127, 6.373], [10.214, 0.145, 17.402], [1.103, 3.759, 12.1], [8.03, 8.668, 12.08], [5.573, 5.103, 12.896], [5.353, 0.57, 12.061], [9.132, 2.937, 6.036], [0.816, 5.0, 5.96], [6.099, 10.469, 8.183], [2.137, 8.236, 10.54], [6.217, 2.586, 6.307], [9.75, 4.507, 8.426], [9.631, 6.7, 11.971], [9.269, 3.171, 7.64], [0.504, 5.069, 7.558], [4.152, 6.164, 6.248], [0.719, 6.55, 5.396], [4.548, 9.274, 10.315], [3.755, 4.588, 6.479], [3.036, 5.18, 13.113], [2.544, 9.824, 8.554], [3.454, 4.271, 8.043], [0.248, 9.518, 12.316], [7.463, 6.754, 8.565], [4.086, 2.872, 12.62], [8.854, 9.314, 19.117], [3.888, 0.28, 6.559], [4.923, 3.544, 5.98], [3.285, 8.698, 9.464], [9.679, 10.195, 7.836], [6.661, 4.192, 20.39], [2.719, 2.381, 22.652], [10.493, 2.373, 22.847], [4.123, 7.622, 23.142], [2.751, 0.624, 24.603], [8.003, 0.625, 24.604], [7.767, 5.835, 20.509], [9.465, 2.216, 19.091], [10.487, 5.869, 22.851], [7.997, 4.124, 24.618], [3.974, 4.121, 21.081], [0.795, 9.136, 20.221], [6.547, 7.596, 20.762], [1.686, 3.892, 20.006], [9.37, 4.12, 23.142], [2.747, 4.121, 24.613], [0.312, 0.618, 24.662], [1.048, 2.561, 17.339], [2.711, 5.867, 22.655], [4.38, 2.411, 18.94], [7.96, 5.867, 22.657], [2.757, 5.641, 20.561], [7.97, 2.383, 22.657], [10.494, 9.368, 22.843], [4.087, 3.518, 16.462], [9.217, 3.853, 17.016], [1.461, 2.372, 24.235], [8.0, 7.62, 24.608], [3.78, 7.61, 20.969], [5.559, 7.627, 24.672], [10.345, 0.374, 19.425], [5.82, 0.962, 18.435], [3.838, 6.291, 16.333], [9.164, 4.182, 21.001], [4.123, 4.124, 23.142], [6.712, 2.375, 24.239], [5.24, 9.372, 22.85], [5.943, 9.42, 19.037], [6.956, 2.686, 18.328], [4.478, 0.602, 16.96], [9.097, 7.557, 21.068], [6.734, 0.888, 20.346], [3.932, 0.528, 21.016], [0.309, 7.621, 24.667], [0.474, 9.264, 15.888], [5.563, 0.624, 24.665], [9.375, 7.618, 23.139], [5.556, 4.124, 24.671], [2.721, 9.48, 20.406], [4.129, 0.626, 23.138], [2.748, 7.62, 24.61], [6.707, 5.873, 24.242], [5.244, 2.376, 22.849], [3.098, 2.349, 20.432], [5.236, 5.875, 22.856], [7.518, 9.476, 20.572], [2.718, 9.371, 22.654], [10.134, 7.668, 19.321], [5.747, 10.352, 15.421], [1.78, 0.893, 19.743], [1.46, 9.368, 24.234], [9.924, 8.053, 14.401], [7.97, 9.371, 22.655], [7.885, 2.608, 20.437], [0.306, 4.119, 24.668], [9.38, 0.62, 23.137], [6.71, 9.372, 24.236], [9.152, 0.563, 21.052], [3.263, 8.533, 18.654], [1.456, 5.868, 24.239], [7.101, 0.596, 16.801], [5.141, 7.596, 19.29], [1.798, 3.283, 14.607], [2.193, 8.046, 15.796], [7.341, 9.854, 14.316], [1.394, 5.421, 17.156], [3.832, 7.37, 14.388], [8.886, 2.792, 14.679], [8.109, 3.37, 11.861], [6.443, 6.189, 18.594], [5.075, 8.54, 15.61], [1.845, 0.21, 15.711], [2.836, 10.197, 12.062], [9.157, 5.915, 18.979], [4.245, 0.871, 14.388], [0.461, 8.02, 17.492], [0.598, 5.622, 13.94], [9.776, 0.15, 14.933], [7.366, 4.106, 13.856], [8.492, 5.845, 14.117], [9.134, 1.781, 16.406], [6.302, 2.211, 13.953], [1.336, 6.548, 19.49], [0.113, 4.17, 18.458], [6.54, 4.522, 15.924], [8.924, 9.814, 13.314], [2.801, 1.953, 16.054], [3.834, 5.909, 18.854], [2.38, 6.946, 17.435], [5.581, 4.373, 17.713]]}, "structure_after_r2SCAN": {"cell_angstrom": [10.5, 10.5, 30.0], "elements": "O Si O O Si O O O O O O O Si Si O O Si Si O O Si O O O O O O Si Si O Si Si O Si Si Si O Si O O O Si Si O O O O O Si Si O O Si Si O O O O O O Si O O O O Si O O O O Si O O O O Hf O O Hf O O O O O O O Hf O O O O O O Hf O O O O Hf O O O Hf Hf O O Hf Hf O O O O O O O O Hf O Hf O Hf Hf O Hf O Hf O Hf O Hf Hf O Hf O O Hf O Hf Hf O O Hf O Hf O O O O Pa O O O O O O O O O O O Pa O Pa O O Pa O Nb Pa O Nb Pa", "tags": "1110101000100111000001001001111110110001010111110001001000010100101100101222221122111122212121221122121111222111111212221222212121112121222112111111111111111111111111111111", "positions_angstrom": [[2.263, 2.768, 9.775], [9.867, 6.348, 13.521], [10.296, 1.843, 10.515], [10.174, 3.996, 5.328], [5.014, 1.541, 13.001], [6.128, 1.006, 5.806], [7.764, 1.336, 10.021], [4.032, 7.667, 8.429], [0.287, 7.834, 7.644], [8.171, 8.088, 7.993], [4.851, 8.722, 13.193], [9.475, 1.37, 5.719], [5.433, 10.312, 6.7], [3.797, 3.294, 9.416], [2.34, 7.653, 13.003], [8.795, 0.755, 12.285], [9.619, 8.668, 8.394], [2.504, 10.096, 6.962], [2.319, 4.42, 5.706], [2.261, 8.677, 6.16], [0.765, 8.012, 6.099], [7.388, 6.963, 10.19], [1.303, 0.606, 6.589], [10.314, 9.224, 5.488], [9.663, 8.369, 9.984], [5.412, 8.695, 6.382], [7.575, 3.194, 5.63], [1.597, 4.134, 13.412], [4.396, 9.631, 11.905], [4.176, 4.435, 10.583], [8.704, 7.522, 11.011], [8.811, 1.912, 11.17], [10.44, 4.251, 9.848], [4.936, 7.294, 7.125], [4.277, 4.278, 12.185], [0.855, 3.08, 10.505], [6.409, 2.52, 7.932], [6.594, 1.3, 8.993], [6.242, 6.45, 7.572], [4.889, 2.06, 9.588], [8.523, 5.543, 8.552], [1.761, 8.78, 11.952], [10.264, 0.127, 6.373], [10.291, -0.408, 17.248], [1.107, 3.485, 12.039], [8.062, 8.47, 12.13], [5.526, 4.963, 12.964], [5.335, 0.442, 11.878], [9.132, 2.937, 6.036], [0.816, 5.0, 5.96], [6.099, 10.469, 8.183], [2.049, 8.151, 10.446], [6.217, 2.586, 6.307], [9.75, 4.507, 8.426], [9.649, 6.507, 11.897], [9.269, 3.171, 7.64], [0.504, 5.069, 7.558], [4.152, 6.164, 6.248], [0.719, 6.55, 5.396], [4.505, 8.997, 10.431], [3.755, 4.588, 6.479], [3.005, 4.965, 13.014], [2.544, 9.824, 8.554], [3.454, 4.271, 8.043], [0.296, 9.292, 12.327], [7.463, 6.754, 8.565], [4.05, 2.705, 12.496], [8.929, 8.678, 18.916], [3.888, 0.28, 6.559], [4.923, 3.544, 5.98], [3.245, 8.646, 9.451], [9.679, 10.195, 7.836], [6.749, 3.51, 20.0], [2.772, 1.71, 22.443], [10.546, 1.702, 22.638], [4.176, 6.951, 22.933], [2.804, -0.047, 24.394], [8.056, -0.046, 24.394], [7.842, 5.206, 20.283], [9.545, 1.562, 18.907], [10.54, 5.198, 22.642], [8.05, 3.452, 24.409], [4.074, 3.472, 20.871], [0.862, 8.496, 20.04], [6.598, 6.939, 20.595], [1.796, 3.238, 19.827], [9.423, 3.449, 22.933], [2.8, 3.45, 24.404], [0.366, -0.053, 24.453], [1.162, 2.033, 17.222], [2.764, 5.196, 22.446], [4.529, 1.763, 18.81], [8.014, 5.196, 22.448], [2.85, 4.99, 20.343], [8.023, 1.712, 22.448], [10.547, 8.696, 22.634], [4.139, 3.002, 16.5], [9.264, 3.257, 16.984], [1.514, 1.701, 24.025], [8.053, 6.949, 24.398], [3.847, 6.943, 20.772], [5.612, 6.956, 24.463], [10.442, -0.268, 19.24], [5.823, 0.215, 18.227], [3.769, 5.729, 16.017], [9.199, 3.525, 20.781], [4.176, 3.453, 22.933], [6.765, 1.704, 24.03], [5.293, 8.701, 22.641], [6.013, 8.742, 18.849], [7.082, 1.894, 18.057], [4.475, 0.017, 16.74], [9.148, 6.912, 20.852], [6.798, 0.21, 20.147], [4.02, -0.144, 20.807], [0.362, 6.95, 24.458], [0.591, 8.863, 15.754], [5.616, -0.047, 24.456], [9.428, 6.947, 22.93], [5.609, 3.452, 24.462], [2.783, 8.822, 20.235], [4.182, -0.046, 22.929], [2.801, 6.949, 24.4], [6.76, 5.202, 24.033], [5.297, 1.705, 22.64], [3.188, 1.693, 20.251], [5.29, 5.204, 22.647], [7.596, 8.806, 20.375], [2.771, 8.7, 22.445], [10.208, 7.045, 19.108], [5.666, 9.763, 15.144], [1.87, 0.245, 19.571], [1.513, 8.697, 24.025], [9.999, 7.765, 14.332], [8.023, 8.7, 22.446], [7.972, 1.892, 20.217], [0.359, 3.448, 24.459], [9.433, -0.051, 22.928], [6.763, 8.701, 24.027], [9.21, -0.084, 20.851], [3.324, 7.887, 18.472], [1.509, 5.196, 24.029], [7.062, -0.158, 16.63], [5.212, 6.945, 19.109], [1.9, 3.015, 14.514], [2.316, 7.626, 15.644], [7.387, 9.872, 14.167], [1.383, 4.9, 16.977], [3.899, 6.947, 14.268], [8.699, 2.284, 14.721], [8.337, 3.283, 11.868], [6.533, 5.569, 18.439], [5.226, 7.901, 15.566], [1.96, -0.225, 15.421], [2.824, 10.029, 12.09], [9.222, 5.317, 18.775], [4.408, 0.768, 14.29], [0.608, 7.505, 17.329], [0.604, 5.341, 13.854], [9.878, -0.17, 14.868], [7.45, 3.876, 13.841], [8.531, 5.622, 14.1], [8.894, 1.194, 16.378], [6.376, 2.175, 13.518], [1.372, 5.882, 19.349], [0.198, 3.574, 18.329], [6.613, 3.94, 15.913], [9.014, 9.706, 13.223], [2.829, 1.536, 15.882], [3.913, 5.274, 18.613], [2.411, 6.391, 17.224], [5.71, 3.676, 17.737]]}, "run_times": ["melt and quench of 2 cells with the learned potential PET-MAD, 64 runs (172 atoms): 2,257 to 5,533 s each on 4 vCPUs (AMD EPYC, Intel Xeon).", "r²SCAN relaxation, 128 runs (172 atoms): 308 to 2,374 s each on 16 vCPUs (AMD EPYC, Intel Xeon).", "HSE06 single point, 4 runs (172 atoms): 555 to 691 s each on 16 vCPUs (AMD EPYC)."]}